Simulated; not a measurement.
{"series": "In adatoms on faces of Cu", "what_changes": "the face", "about": "These values are gathered from the members' own records, and the series may have further members that aren't given here. A pair of members is compared in the methods that have both. The methods disagree on it if two put it in opposite orders, each by more than any stated margin, and it's otherwise too close to tell if one is within that margin. Signs are counted likewise. A percentage is null where the mean size is within the margin. Agreement between methods doesn't show that they're right.", "quantities": [{"quantity": "barrier for hopping, in the easiest direction, in eV", "methods_and_checks": ["Plane-wave PAW in the DFT code. Sites and paths were searched on a learned potential that was corrected to each member's first method, and were converged in every semilocal one, while any hybrid's values are single points. A barrier for hopping is the highest saddle on the lowest route that was found from the adatom's lowest site to a copy of it, less that site's energy. On flat faces, mostly of metals, r²SCAN+rVV10's barriers have a median error of 26% against 87 measurements, which misses our mark of 20%."], "members": [{"member": "Cu(100)", "r²SCAN+rVV10": 0.276, "PBEsol": 0.279, "RPBE": 0.183}, {"member": "Cu(110)", "r²SCAN+rVV10": 0.212, "PBEsol": 0.215, "RPBE": 0.157}, {"member": "Cu(111)", "r²SCAN+rVV10": 0.031, "PBEsol": 0.031, "RPBE": 0.021}], "agreement": {"margin": 0.02, "all methods": {"on_each_member's_sign": {"agree": 3, "disagree": 0}, "on_each_pair's_order": {"agree": 3, "disagree": 0}}, "PBEsol against r²SCAN+rVV10": {"on_each_member's_sign": {"agree": 3, "disagree": 0}, "on_each_pair's_order": {"agree": 3, "disagree": 0}, "mean_difference": 0.002, "mean_absolute_difference_as_percent_of_the_mean_size": 1.2, "mean_absolute_difference_in_changes_between_members_as_percent_of_their_mean_size": 1.2}, "RPBE against r²SCAN+rVV10": {"on_each_member's_sign": {"agree": 3, "disagree": 0}, "on_each_pair's_order": {"agree": 3, "disagree": 0}, "mean_difference": -0.0527, "mean_absolute_difference_as_percent_of_the_mean_size": 30.4, "mean_absolute_difference_in_changes_between_members_as_percent_of_their_mean_size": 33.9}}}, {"quantity": "barrier for exchange with a surface atom, in eV", "methods_and_checks": ["Plane-wave PAW in the DFT code. Sites and paths were searched on a learned potential that was corrected to each member's first method, and were converged in every semilocal one, while any hybrid's values are single points. In an exchange the adatom takes a surface atom's place, and that atom becomes the adatom. On flat faces, mostly of metals, r²SCAN+rVV10's barriers have a median error of 26% against 87 measurements, which misses our mark of 20%."], "members": [{"member": "Cu(100)", "r²SCAN+rVV10": 0.905, "PBEsol": 0.912, "RPBE": 0.773}, {"member": "Cu(110)", "r²SCAN+rVV10": 0.321, "PBEsol": 0.323, "RPBE": 0.273}], "agreement": {"margin": 0.02, "all methods": {"on_each_member's_sign": {"agree": 2, "disagree": 0}, "on_each_pair's_order": {"agree": 1, "disagree": 0}}, "PBEsol against r²SCAN+rVV10": {"on_each_member's_sign": {"agree": 2, "disagree": 0}, "on_each_pair's_order": {"agree": 1, "disagree": 0}, "mean_difference": 0.0045, "mean_absolute_difference_as_percent_of_the_mean_size": 0.7, "mean_absolute_difference_in_changes_between_members_as_percent_of_their_mean_size": 0.9}, "RPBE against r²SCAN+rVV10": {"on_each_member's_sign": {"agree": 2, "disagree": 0}, "on_each_pair's_order": {"agree": 1, "disagree": 0}, "mean_difference": -0.09, "mean_absolute_difference_as_percent_of_the_mean_size": 14.7, "mean_absolute_difference_in_changes_between_members_as_percent_of_their_mean_size": 14.4}}}, {"quantity": "adsorption energy, in eV", "methods_and_checks": ["Plane-wave PAW in the DFT code. Sites and paths were searched on a learned potential that was corrected to each member's first method, and were converged in every semilocal one, while any hybrid's values are single points. An adsorption energy is from the clean slab and the free atom, and is negative where the atom binds. Against 26 measured adsorption energies of metal atoms, nearly all on metals, r²SCAN+rVV10's median error is 26% (0.53 eV; always guessing the measured median gives 15%), and it binds too strongly in 21. That misses our mark of 10%."], "members": [{"member": "Cu(100)", "r²SCAN+rVV10": -3.124, "PBEsol": -3.128, "RPBE": -2.289}, {"member": "Cu(110)", "r²SCAN+rVV10": -3.35, "PBEsol": -3.356, "RPBE": -2.446}, {"member": "Cu(111)", "r²SCAN+rVV10": -2.927, "PBEsol": -2.911, "RPBE": -2.17}], "agreement": {"margin": 0.02, "all methods": {"on_each_member's_sign": {"agree": 3, "disagree": 0}, "on_each_pair's_order": {"agree": 3, "disagree": 0}}, "PBEsol against r²SCAN+rVV10": {"on_each_member's_sign": {"agree": 3, "disagree": 0}, "on_each_pair's_order": {"agree": 3, "disagree": 0}, "mean_difference": 0.002, "mean_absolute_difference_as_percent_of_the_mean_size": 0.3, "mean_absolute_difference_in_changes_between_members_as_percent_of_their_mean_size": 5.2}, "RPBE against r²SCAN+rVV10": {"on_each_member's_sign": {"agree": 3, "disagree": 0}, "on_each_pair's_order": {"agree": 3, "disagree": 0}, "mean_difference": 0.832, "mean_absolute_difference_as_percent_of_the_mean_size": 26.6, "mean_absolute_difference_in_changes_between_members_as_percent_of_their_mean_size": 34.8}}}]}